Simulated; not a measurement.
{"formula": "CeNiGe2", "space_group": "Cmcm", "property": "a calculation that gave no result", "of": {"calculation": "magnetocrystalline anisotropy", "settings": {"functional": "r2SCAN", "self-consistent": false}}, "method": {"name": "magnetocrystalline anisotropy, for the crystal as relaxed in r²SCAN", "program": "dft"}, "notes": ["The remaining notes are on the crystal's structure and ground state.", "r²SCAN leaves the 4f electron of trivalent Ce at the Fermi level, which can make an insulator a metal. A partly filled 4f shell has several states in r²SCAN, and a calculation can end in one that is up to 0.1 eV per atom above the lowest.", "r²SCAN can give a metal moments that are too large, or that the real one lacks, and can choose the wrong order."], "structure": {"cell": {"a": 4.269, "b": 16.62, "c": 4.209}, "sites": [["Ce", "4c", 0, 0.1093, 0.25], ["Ni", "4c", 0, 0.3175, 0.25], ["Ge", "4c", 0, 0.4573, 0.25], ["Ge", "4c", 0, 0.7502, 0.25]], "relaxed_in": "r²SCAN", "starting_structure": "a measured one from the Crystallography Open Database"}, "ground_state": {"method": "r²SCAN", "program": "dft", "energy_above_hull_meV_per_atom": 0, "magnetic_order": "antiferromagnetic"}, "notes_on_the_results": {"notes": ["The anisotropy is not settled, since the spins' response to spin–orbit coupling could not be solved."]}, "run_times": {"this_calculation": ["r²SCAN single point with force-theorem magnetic anisotropy, stopped by an error (16 atoms, 147 k-points, spin-polarised): 27 min on 16 vCPUs (AMD EPYC)."]}}